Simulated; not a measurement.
{"subject": "A step of wet etching: the Si–Si bond of Si(OH)F–Si on an edge of a ten-atom cage cut from silicon and capped with H, as on a (100) face, attacked in water by HF₂⁻, with 3 further water molecules", "context": "The cluster is a free molecule that stands for one site of silicon, with no lattice to hold it. The etchant is met in buffered and dilute HF. Clusters and etchants are crossed systematically, so this needn't be a workable etch, and one step's rate isn't a film's etch rate.", "cluster_smiles": "O[Si:1]1(F)[SiH]2[SiH2][SiH]3[SiH2][SiH]([SiH2]2)[SiH2][SiH:2]1[SiH2]3", "etchant_smiles": "[F-:3].F", "numbered_atoms": "1 is the centre, 2 leaves it, and 3 or an atom like it attacks. Protons on N, O, S and halogens are free to move, so the names are of the starting forms.", "total_charge": -1, "method": {"search": "A learned potential (OrbMol-v2), with a correction for the solvent that we fitted to DFT, searched at random for the complexes, intermediates and saddles, with protons passing directly or by way of the other molecules. It kept only paths on which the named etchant breaks the named bond, though a water may bind the centre too, and which leave the cluster's other bonds whole. So an attack by another of the molecules, on another bond or on a capping group may be faster. Most of that search ran on a quicker network that we taught to copy the potential, which then refined the lowest. All structures are closed shells, so no path by way of radicals, or of the solid's own electrons and holes, was searched.", "structures_and_vibrations": "B3LYP-D4 in PySCF, in a C-PCM continuum of water with SMD's radii (but at least 2 Å for metals), then converged the lowest candidates, followed each saddle downhill to both its ends by relaxations in short steps, and gave the vibrations, by differences of its forces. Its basis is def2-SVP on H to F, and def2-TZVP on heavier atoms without the main groups' f functions, with diffuse functions on N, chalcogens and halogens. Every structure, vibration and energy here is from DFT or beyond. ", "energies": "Final energies are single points by PySCF, in the def2-TZVPD basis with density fitting, in SMD's continuum of water at 25 °C, with SMD18's radii for Br and I and at least 2 Å for each metal. Elements past Kr have def2's scalar-relativistic core potentials, and there is no other relativity, no spin–orbit coupling and no counterpoise correction. The second continuum is C-PCM, with 1.2 times the van der Waals radii (1.32 Å for H, and at least 2.4 Å for metals) and no surface tensions. The values in a vacuum are on the same structures. There most ions with two or more negative charges don't bind their last electrons, which only the basis holds in. CCSD(T) is a composite estimate of its basis limit in a vacuum, with ωB97M-V's solvation energy added: Hartree–Fock in quadruple zeta, MP2's correlation extrapolated from triple and quadruple zeta (both by PySCF), and Psi4's DLPNO-CCSD(T) less its local MP2 in triple zeta, with its normal cut-offs, but for a tight one on pairs and looser ones on triples. The bases are jun-cc-pV(n+d)Z for H, B to F and Al to Cl, cc-pwCVnZ for the d block, and aug-cc-pwCVnZ less its highest diffuse shell for the heavier p block, with core potentials from Cu on. The d block's outer cores and the heavier p block's d shells are correlated, and other cores are frozen. On 14 small reactions of ours, the local approximation was 0.014 eV (0.6% of their mean size) from canonical CCSD(T) on average, and at most 0.04 eV (3%), and bound every complex a little too weakly.", "charges_and_bond_orders": "Charges, Wiberg's bond orders (both in intrinsic atomic orbitals) and frontier levels are ωB97M-V's in SMD. Atoms are numbered by their lines in that point's own structure, and angles are in degrees.", "free_energies": "A free energy adds to each method's energy the zero-point and thermal terms of a rigid rotor and harmonic oscillator, with Grimme's free-rotor entropy for soft modes, at 1 mol/L. Each state is the lowest arrangement that was found for it, with no symmetry number or entropy of conformers, so values are for one bond. Changes of conformer and of hydrogen bonds, the moves of protons away from an intermediate's centre or within the reactants' and products' complexes, and a metal's uptake of water are all taken to be fast.", "barriers_and_rates": "The barrier is the largest rise in free energy along the path, from the separate reactants, their complex, or any intermediate that is reached before that rise's top. B3LYP-D4, with estimated thermal terms, judges which minima off the path are so reached. But where such a minimum seemed deep enough to raise the barrier, and its way in lay within about 30 kJ/mol of that top, ωB97M-V at 25 °C settles it for all methods. Every method's barrier is along the path that is lowest by ωB97M-V, which needn't be its own lowest. Rates are Eyring's, with no tunnelling or recrossing. The continuum is that of pure water at 25 °C at every temperature, which is a rough stand-in for a hot or concentrated bath, and its own entropy is counted in the energy. Bringing molecules together costs a gas's entropy here, so a barrier from the separate reactants probably grows too fast with temperature, by roughly 15 kJ/mol in 100 K, and these rates give no reliable activation energy."}, "known_errors": "These calculations missed their check against measurements, in every method. On 31 measured rates of molecules in water, ωB97M-V's barriers are 13 kJ/mol (17%) off on average, which is over a hundredfold in rate. It orders 49 of 53 clearly different pairs of molecules' rates rightly, but its differences are about as far off as the measured ones are large. Against 19 etch rates of Si, Ge and their compounds, each taken as one site's barrier, it's 27 kJ/mol (30%) off, and orders only 16 of 21 clear pairs rightly, so it doesn't predict selectivities. Its 22 activation energies are 30 kJ/mol (51%) too low on average. No molecule tested an oxidation, fluoride's attack on Si, or any bond of Si or Ge but Si–O, and nothing tested HfO₂, ZrO₂, a low-k film or any III–V compound but AlN. For Si–Si and Si–H bonds, ωB97M-V's barriers are 4 kJ/mol (5%) off on average against five etch rates of silicon, in baths with no oxidant. In our own tests, three new searches in place of the one, with an earlier and less thorough way of following them up, moved 102 barriers by 4 kJ/mol (6%) on average, 13 of them by over 10, and by at most 26. Converging and vibrating the structures again in a triple-zeta basis on every atom moved 21 smaller cases' barriers by 1.2 kJ/mol (1.4%) on average, and by at most 4. The forces leave out the grid's response. Adding it, on a finer grid, moved 34 structures' free energies by 0.3 kJ/mol on average (0.4% of a typical barrier), and by at most 3.", "separate_reactants": {"about": "The zero of every level is the cluster alone at 1 mol/L, and the etchant together with its waters at 1 mol/L, each in the continuum. The etchant's waters are arranged as in a further search, for forms with fewer hydrogen bonds, whose softer vibrations lower the free energy. ", "cluster": {"centre": "Si2", "centre's_charge": 1.17, "centre's_neighbours": [{"atoms": "Si2–Si11", "group": "SiH(Si)(Si), which leaves", "length_ang": 2.345, "bond_order": 0.93, "charge": -0.03}, {"atoms": "Si2–O1", "group": "OH", "length_ang": 1.651, "bond_order": 0.8, "charge": -0.89, "hydrogen_bonds_accepted": 0, "angle_from_the_leaving_atom": 107}, {"atoms": "Si2–F3", "group": "F", "length_ang": 1.641, "bond_order": 0.6, "charge": -0.59, "hydrogen_bonds_accepted": 0, "angle_from_the_leaving_atom": 108}, {"atoms": "Si2–Si4", "group": "SiH(Si)(Si)", "length_ang": 2.351, "bond_order": 0.92, "charge": -0.05, "angle_from_the_leaving_atom": 113}], "highest_filled_eV": -9.118, "lowest_empty_eV": 0.292}, "etchant_with_its_waters": {"molecules": "HF₂⁻ + 3 H₂O", "highest_filled_eV": -11.33, "imaginary_modes_counted_as_real_per_cm": ["52i"]}}, "mechanism": "associative: the centre takes a new group, and the bond breaks afterwards", "lowest_path_found": [{"point": "the reactants' complex", "molecules": "Si₁₀H₁₅OF + HF₂⁻ + 3 H₂O", "free_energy_at_25_C_kJ_per_mol": {"ωB97M-V": 23.2, "PBE0-D3(BJ)": 19.3, "r²SCAN-D4": 14.1, "LC-ωPBE-D3(BJ)": 27.1, "ωB97M-V in C-PCM": 22.4}, "energy_without_thermal_terms_by_ωB97M-V_kJ_per_mol": -50.0, "centre": "Si2", "centre's_charge": 1.16, "centre's_neighbours": [{"atoms": "Si2–Si11", "group": "SiH(Si)(Si), which leaves", "length_ang": 2.352, "bond_order": 0.92, "charge": -0.05}, {"atoms": "Si2–O1", "group": "OH", "length_ang": 1.641, "bond_order": 0.81, "charge": -0.89, "hydrogen_bonds_accepted": 1, "angle_from_the_leaving_atom": 112}, {"atoms": "Si2–F3", "group": "F", "length_ang": 1.643, "bond_order": 0.59, "charge": -0.59, "hydrogen_bonds_accepted": 0, "angle_from_the_leaving_atom": 107}, {"atoms": "Si2–Si4", "group": "SiH(Si)(Si)", "length_ang": 2.349, "bond_order": 0.93, "charge": -0.03, "angle_from_the_leaving_atom": 113}]}, {"point": "saddle 1", "what": "Between the two ends of its descents, Si2–F13 forms.", "unstable_mode_per_cm": "95i", "that_mode_mostly_changes": ["Si2–F13"], "free_energy_at_25_C_kJ_per_mol": {"ωB97M-V": 35.6, "PBE0-D3(BJ)": 44.8, "r²SCAN-D4": 33.1, "LC-ωPBE-D3(BJ)": 47.8, "ωB97M-V in C-PCM": 29.0}, "energy_without_thermal_terms_by_ωB97M-V_kJ_per_mol": -38.8, "centre": "Si2", "centre's_charge": 1.18, "centre's_neighbours": [{"atoms": "Si2–Si11", "group": "SiH(Si)(Si), which leaves", "length_ang": 2.349, "bond_order": 0.91, "charge": -0.01}, {"atoms": "Si2–O1", "group": "OH", "length_ang": 1.652, "bond_order": 0.77, "charge": -0.88, "hydrogen_bonds_accepted": 1, "angle_from_the_leaving_atom": 121}, {"atoms": "Si2–F3", "group": "F", "length_ang": 1.677, "bond_order": 0.53, "charge": -0.62, "hydrogen_bonds_accepted": 0, "angle_from_the_leaving_atom": 99}, {"atoms": "Si2–Si4", "group": "SiH(Si)(Si)", "length_ang": 2.349, "bond_order": 0.91, "charge": -0.02, "angle_from_the_leaving_atom": 113}, {"atoms": "Si2–F13", "group": "F", "length_ang": 2.373, "bond_order": 0.14, "charge": -0.62, "hydrogen_bonds_accepted": 1, "angle_from_the_leaving_atom": 80}]}, {"point": "intermediate 1", "what": "an adduct", "molecules": "Si₁₀H₁₅OF₂⁻ + HF + 3 H₂O", "free_energy_at_25_C_kJ_per_mol": {"ωB97M-V": 14.0, "PBE0-D3(BJ)": 22.7, "r²SCAN-D4": 12.0, "LC-ωPBE-D3(BJ)": 23.5, "ωB97M-V in C-PCM": 16.1}, "energy_without_thermal_terms_by_ωB97M-V_kJ_per_mol": -70.4, "centre": "Si2", "centre's_charge": 1.21, "centre's_neighbours": [{"atoms": "Si2–Si11", "group": "SiH(Si)(Si), which leaves", "length_ang": 2.357, "bond_order": 0.9, "charge": -0.02}, {"atoms": "Si2–O1", "group": "OH", "length_ang": 1.703, "bond_order": 0.69, "charge": -0.85, "hydrogen_bonds_accepted": 1, "angle_from_the_leaving_atom": 122}, {"atoms": "Si2–F3", "group": "F", "length_ang": 1.776, "bond_order": 0.42, "charge": -0.63, "hydrogen_bonds_accepted": 1, "angle_from_the_leaving_atom": 92}, {"atoms": "Si2–Si4", "group": "SiH(Si)(Si)", "length_ang": 2.363, "bond_order": 0.89, "charge": -0.04, "angle_from_the_leaving_atom": 113}, {"atoms": "Si2–F13", "group": "F", "length_ang": 1.798, "bond_order": 0.41, "charge": -0.64, "hydrogen_bonds_accepted": 1, "angle_from_the_leaving_atom": 91}]}, {"point": "saddle 2", "what": "Between the two ends of its descents, Si2–Si11 breaks.", "unstable_mode_per_cm": "32i", "that_mode_mostly_changes": ["Si2–Si11"], "free_energy_at_25_C_kJ_per_mol": {"ωB97M-V": 36.8, "PBE0-D3(BJ)": 44.3, "r²SCAN-D4": 34.2, "LC-ωPBE-D3(BJ)": 67.8, "ωB97M-V in C-PCM": 30.7}, "energy_without_thermal_terms_by_ωB97M-V_kJ_per_mol": -37.7, "centre": "Si2", "centre's_charge": 1.63, "centre's_neighbours": [{"atoms": "Si2–Si11", "group": "SiH(Si)(Si), which leaves", "length_ang": 3.677, "bond_order": 0.08, "charge": -0.43}, {"atoms": "Si2–O1", "group": "OH", "length_ang": 1.624, "bond_order": 0.8, "charge": -0.9, "hydrogen_bonds_accepted": 1, "angle_from_the_leaving_atom": 88}, {"atoms": "Si2–F3", "group": "F", "length_ang": 1.618, "bond_order": 0.62, "charge": -0.58, "hydrogen_bonds_accepted": 0, "angle_from_the_leaving_atom": 68}, {"atoms": "Si2–Si4", "group": "SiH(Si)(Si)", "length_ang": 2.327, "bond_order": 0.91, "charge": -0.07, "angle_from_the_leaving_atom": 77}, {"atoms": "Si2–F13", "group": "F", "length_ang": 1.633, "bond_order": 0.6, "charge": -0.6, "hydrogen_bonds_accepted": 0, "angle_from_the_leaving_atom": 167}], "other_imaginary_modes_counted_as_real_per_cm": ["12i"]}, {"point": "intermediate 2", "what": "an intermediate with the bond broken and a new group on the centre", "molecules": "Si₁₀H₁₅OF₂⁻ + HF + 3 H₂O", "free_energy_at_25_C_kJ_per_mol": {"ωB97M-V": 29.9, "PBE0-D3(BJ)": 33.5, "r²SCAN-D4": 22.0, "LC-ωPBE-D3(BJ)": 59.6, "ωB97M-V in C-PCM": 25.5}, "energy_without_thermal_terms_by_ωB97M-V_kJ_per_mol": -39.5, "centre": "Si2", "centre's_charge": 1.65, "centre's_neighbours": [{"atoms": "Si2–Si11", "group": "SiH(Si)(Si), which leaves", "length_ang": 4.242, "bond_order": 0, "charge": -0.38}, {"atoms": "Si2–O1", "group": "OH", "length_ang": 1.622, "bond_order": 0.8, "charge": -0.9, "hydrogen_bonds_accepted": 1, "angle_from_the_leaving_atom": 41}, {"atoms": "Si2–F3", "group": "F", "length_ang": 1.621, "bond_order": 0.62, "charge": -0.58, "hydrogen_bonds_accepted": 0, "angle_from_the_leaving_atom": 124}, {"atoms": "Si2–Si4", "group": "SiH(Si)(Si)", "length_ang": 2.323, "bond_order": 0.92, "charge": -0.08, "angle_from_the_leaving_atom": 77}, {"atoms": "Si2–F13", "group": "F", "length_ang": 1.621, "bond_order": 0.62, "charge": -0.58, "hydrogen_bonds_accepted": 0, "angle_from_the_leaving_atom": 128}], "imaginary_modes_counted_as_real_per_cm": ["22i"]}, {"point": "saddle 3", "what": "Between the two ends of its descents, H34 moves from O1 to Si11.", "unstable_mode_per_cm": "593i", "that_mode_mostly_changes": ["O1–H34", "Si11–H34"], "free_energy_at_25_C_kJ_per_mol": {"ωB97M-V": 37.5, "PBE0-D3(BJ)": 37.4, "r²SCAN-D4": 21.7, "LC-ωPBE-D3(BJ)": 59.7, "ωB97M-V in C-PCM": 29.7}, "energy_without_thermal_terms_by_ωB97M-V_kJ_per_mol": -24.5, "centre": "Si2", "centre's_charge": 1.65, "centre's_neighbours": [{"atoms": "Si2–Si11", "group": "SiH(Si)(Si), which leaves", "length_ang": 4.131, "bond_order": 0, "charge": -0.27}, {"atoms": "Si2–O1", "group": "OH", "length_ang": 1.608, "bond_order": 0.83, "charge": -0.93, "hydrogen_bonds_accepted": 2, "angle_from_the_leaving_atom": 40}, {"atoms": "Si2–F3", "group": "F", "length_ang": 1.624, "bond_order": 0.62, "charge": -0.59, "hydrogen_bonds_accepted": 0, "angle_from_the_leaving_atom": 105}, {"atoms": "Si2–Si4", "group": "SiH(Si)(Si)", "length_ang": 2.329, "bond_order": 0.91, "charge": -0.08, "angle_from_the_leaving_atom": 83}, {"atoms": "Si2–F13", "group": "F", "length_ang": 1.623, "bond_order": 0.62, "charge": -0.58, "hydrogen_bonds_accepted": 0, "angle_from_the_leaving_atom": 143}], "other_changing_bonds": [{"atoms": "O1–H34", "length_ang": 1.174, "bond_order": 0.45}, {"atoms": "Si11–H34", "length_ang": 1.901, "bond_order": 0.45}]}, {"point": "the products' complex", "molecules": "Si₁₀H₁₆OF₃⁻ + 3 H₂O", "free_energy_at_25_C_kJ_per_mol": {"ωB97M-V": -103.8, "PBE0-D3(BJ)": -65.1, "r²SCAN-D4": -93.7, "LC-ωPBE-D3(BJ)": -72.6, "ωB97M-V in C-PCM": -103.5}, "energy_without_thermal_terms_by_ωB97M-V_kJ_per_mol": -181.9, "centre": "Si2", "centre's_charge": 1.64, "centre's_neighbours": [{"atoms": "Si2–Si11", "group": "SiH₂(Si)(Si), which leaves", "length_ang": 4.604, "bond_order": 0, "charge": 0.23}, {"atoms": "Si2–O1", "group": "OH", "length_ang": 1.678, "bond_order": 0.71, "charge": -0.87, "hydrogen_bonds_accepted": 1}, {"atoms": "Si2–F3", "group": "F", "length_ang": 1.74, "bond_order": 0.45, "charge": -0.62, "hydrogen_bonds_accepted": 0}, {"atoms": "Si2–Si4", "group": "SiH(Si)(Si)", "length_ang": 2.335, "bond_order": 0.87, "charge": -0.04}, {"atoms": "Si2–F13", "group": "F", "length_ang": 1.73, "bond_order": 0.48, "charge": -0.62, "hydrogen_bonds_accepted": 1}, {"atoms": "Si2–F14", "group": "F", "length_ang": 1.655, "bond_order": 0.58, "charge": -0.58, "hydrogen_bonds_accepted": 1}]}], "barrier": {"at_25_C_kJ_per_mol": {"ωB97M-V": 37.5, "PBE0-D3(BJ)": 44.8, "r²SCAN-D4": 34.2, "LC-ωPBE-D3(BJ)": 67.8, "ωB97M-V in C-PCM": 30.7}, "range_over_the_methods_kJ_per_mol": 37.1, "that_range_as_percent_of_ωB97M-V's_barrier": 99, "by_ωB97M-V_it_runs": "from the separate reactants to saddle 3", "its_parts_by_ωB97M-V_kJ_per_mol": {"energy_in_a_vacuum": -121.9, "the_continuum": 97.5, "zero_point_energy": -0.5, "thermal_enthalpy": -4.7, "minus_T_times_entropy": 67.1}, "the_same_rise_by_the_structures'_B3LYP-D4_kJ_per_mol": 51.3}, "rates": [{"celsius": 25, "barrier_by_ωB97M-V_kJ_per_mol": 37.5, "log10_of_the_rate_per_second_with_1_mol_per_L_of_etchant": {"ωB97M-V": 6.2, "PBE0-D3(BJ)": 5.0, "r²SCAN-D4": 6.8, "LC-ωPBE-D3(BJ)": 0.9, "ωB97M-V in C-PCM": 7.4}, "log10_of_the_dilute_rate_constant_from_the_separate_reactants_by_ωB97M-V_L_per_mol_s": 6.2}, {"celsius": 80, "barrier_by_ωB97M-V_kJ_per_mol": 49.8, "log10_of_the_rate_per_second_with_1_mol_per_L_of_etchant": {"ωB97M-V": 5.5, "PBE0-D3(BJ)": 4.4, "r²SCAN-D4": 5.9, "LC-ωPBE-D3(BJ)": 1.0, "ωB97M-V in C-PCM": 6.4}}], "net_reaction": {"about": "That bond's reaction with the neutral reagent, between separate molecules in the continuum with no explicit water, each at 1 mol/L but for water, which is pure. Against eight measured equilibria, ωB97M-V's net reactions are 28 kJ/mol (109%) too favourable for the four in which HF replaces a borate's OH, and 6 (47%) off on average for the rest. Against the NBS tables (Wagman et al., J. Phys. Chem. Ref. Data 11, Suppl. 2, 1982), ωB97M-V in SMD hydrates a lone HF 14 kJ/mol (43%) too weakly, and a water 4 kJ/mol (16%) too strongly, which by itself makes the side with HF too high.", "smiles": "F + O[Si]1(F)[SiH]2[SiH2][SiH]3[SiH2][SiH]([SiH2]2)[SiH2][SiH]1[SiH2]3 >> O[Si](F)(F)[SiH]1[SiH2][SiH]2[SiH2][SiH2][SiH2][SiH]([SiH2]2)[SiH2]1", "free_energy_at_25_C_kJ_per_mol": {"ωB97M-V": -111.5, "PBE0-D3(BJ)": -87.8, "r²SCAN-D4": -106.1, "LC-ωPBE-D3(BJ)": -94.8, "CCSD(T)": -103.3, "ωB97M-V in C-PCM": -110.9}, "energy_without_thermal_terms_by_ωB97M-V_kJ_per_mol": -142.2}, "other_saddles_or_held_points": {"about": "These are the structures' own B3LYP-D4 energies, with no thermal terms, above the reactants' complex. None is on the paths above.", "list": [{"between": ["intermediate 1", "an adduct"], "is_a_saddle": true, "energy_kJ_per_mol": 31.9, "changing_bonds_ang": ["O–H 1.26", "F–H 1.27", "O–H 1.16", "O–H 1.10"]}, {"between": ["the products' complex", "an intermediate with the bond broken and a new group on the centre"], "is_a_saddle": true, "energy_kJ_per_mol": 35.2, "changing_bonds_ang": ["Si–H 1.94", "O–H 1.16"]}, {"between": ["the products' complex", "an intermediate with the bond broken and a new group on the centre"], "is_a_saddle": true, "energy_kJ_per_mol": 47.9, "changing_bonds_ang": ["O–H 1.21", "Si–H 1.88"]}, {"between": ["an adduct", "an adduct"], "is_a_saddle": true, "energy_kJ_per_mol": 50.5, "changing_bonds_ang": ["O–H 1.47", "O–H 1.20", "O–H 1.22", "O–H 1.05"]}, {"between": ["intermediate 1", "an adduct"], "is_a_saddle": true, "energy_kJ_per_mol": 56.8, "changing_bonds_ang": ["Si–F 2.21", "F–H 1.21", "O–H 1.15"]}, {"between": ["an intermediate with the bond broken and a new group on the centre", "an adduct"], "is_a_saddle": true, "energy_kJ_per_mol": 59.0, "changing_bonds_ang": ["O–H 1.47", "Si–Si 3.24", "O–H 1.05"]}, {"between": ["an intermediate with the bond broken and a new group on the centre", "an adduct"], "is_a_saddle": false, "energy_kJ_per_mol": 59.2, "changing_bonds_ang": ["Si–Si 3.82"]}, {"between": ["an adduct", "an adduct"], "is_a_saddle": true, "energy_kJ_per_mol": 63.1, "changing_bonds_ang": ["Si–F 2.62"]}]}, "starts_in_the_search": 9399, "series": ["A bond on an edge of a ten-atom cage cut from silicon and capped with H, as on a (100) face, in which what changes is the centre's groups", "Si(OH)F–Si on an edge of a ten-atom cage cut from silicon and capped with H, as on a (100) face with each etchant"], "structures_ang": {"the separate cluster": ["O 1.305 3.374 -0.833", "Si 0.378 2.084 -1.282", "F -0.307 2.451 -2.728", "Si 1.627 0.115 -1.586", "Si 2.592 -0.420 0.487", "Si 0.909 -0.690 2.102", "Si -0.546 -2.404 1.425", "Si -1.532 -1.852 -0.633", "Si 0.149 -1.584 -2.251", "Si -2.754 0.138 -0.391", "Si -1.330 1.868 0.309", "Si -0.308 1.303 2.346", "H 2.168 3.522 -1.252", "H 2.679 0.344 -2.618", "H 3.526 0.664 0.897", "H 3.372 -1.682 0.364", "H 1.534 -1.048 3.409", "H 0.208 -3.681 1.294", "H -1.606 -2.597 2.453", "H -2.453 -2.946 -1.059", "H -0.456 -1.234 -3.565", "H 0.896 -2.862 -2.410", "H -3.392 0.508 -1.685", "H -3.831 -0.058 0.618", "H -2.070 3.157 0.424", "H -1.351 1.124 3.393", "H 0.595 2.406 2.774"], "the reactants' complex": ["O -0.903 2.228 -0.238", "Si -0.843 1.010 -1.335", "F -1.520 1.575 -2.722", "Si -2.163 -0.785 -0.593", "Si -1.170 -1.719 1.320", "Si 1.041 -2.350 0.847", "Si 0.994 -3.983 -0.840", "Si 0.001 -3.099 -2.775", "Si -2.191 -2.408 -2.290", "Si 1.279 -1.276 -3.516", "Si 1.362 0.372 -1.847", "Si 2.304 -0.513 0.112", "F 1.171 3.692 0.148", "F 1.478 3.835 2.407", "O 0.489 1.551 3.491", "O -1.084 4.790 2.997", "O -1.985 2.186 2.345", "H 1.341 3.766 1.267", "H -3.545 -0.311 -0.294", "H -1.207 -0.758 2.453", "H -1.940 -2.931 1.716", "H 1.665 -2.917 2.077", "H 0.221 -5.166 -0.369", "H 2.379 -4.433 -1.151", "H -0.037 -4.142 -3.841", "H -2.993 -3.581 -1.845", "H -2.829 -1.851 -3.515", "H 0.682 -0.702 -4.754", "H 2.658 -1.735 -3.840", "H 2.135 1.557 -2.316", "H 2.342 0.535 1.168", "H 3.702 -0.950 -0.155", "H -0.111 2.828 -0.116", "H 0.931 2.343 3.108", "H 0.919 0.795 3.064", "H -1.530 3.940 2.784", "H -0.141 4.580 2.850", "H -1.182 1.840 2.797", "H -1.722 2.185 1.401"], "saddle 1": ["O 1.643 -0.563 -1.878", "Si 0.844 -0.709 -0.439", "F 1.077 -2.364 -0.290", "Si -1.504 -0.657 -0.378", "Si -2.347 1.392 0.378", "Si -1.331 1.974 2.411", "Si -1.913 0.326 3.980", "Si -1.102 -1.764 3.280", "Si -2.098 -2.282 1.213", "Si 1.242 -1.627 3.146", "Si 1.847 0.002 1.562", "Si 1.012 2.054 2.318", "F 0.555 1.635 -0.664", "F 0.155 3.111 -2.372", "O 0.981 -2.180 -3.993", "O 2.014 1.503 -3.550", "O 1.157 -0.029 -5.698", "H 1.738 0.299 -2.369", "H -2.091 -1.019 -1.703", "H -3.807 1.232 0.655", "H -2.224 2.473 -0.633", "H -1.862 3.289 2.880", "H -3.395 0.265 4.131", "H -1.341 0.665 5.315", "H -1.481 -2.801 4.285", "H -3.576 -2.321 1.414", "H -1.675 -3.640 0.772", "H 1.760 -1.276 4.500", "H 1.809 -2.957 2.786", "H 3.335 0.043 1.435", "H 1.487 2.269 3.718", "H 1.504 3.209 1.522", "H 0.317 2.423 -1.560", "H 1.258 -1.684 -3.185", "H 1.671 -2.847 -4.131", "H 1.676 1.054 -4.361", "H 1.345 2.179 -3.319", "H 0.265 0.178 -6.016", "H 1.054 -0.856 -5.164"], "intermediate 1": ["O 2.534 1.464 0.808", "Si 1.109 0.540 0.693", "F 0.214 2.056 0.927", "Si -0.046 0.107 -1.324", "Si -0.146 -2.215 -1.645", "Si -1.131 -3.240 0.226", "Si -3.323 -2.426 0.436", "Si -3.275 -0.102 0.763", "Si -2.256 0.868 -1.118", "Si -2.106 0.337 2.754", "Si 0.094 -0.455 2.573", "Si 0.001 -2.774 2.232", "F 2.135 -0.913 0.433", "F 3.425 1.727 -2.996", "O 2.848 3.223 -1.218", "O 0.277 4.056 -0.928", "O 3.834 -0.789 -1.791", "H 3.149 2.394 -2.247", "H 0.579 0.750 -2.518", "H -0.985 -2.554 -2.832", "H 1.203 -2.795 -1.890", "H -1.182 -4.718 0.015", "H -4.005 -3.089 1.585", "H -4.107 -2.748 -0.791", "H -4.676 0.401 0.886", "H -2.308 2.354 -1.014", "H -3.064 0.489 -2.314", "H -2.128 1.798 3.044", "H -2.833 -0.339 3.867", "H 0.833 -0.166 3.841", "H 1.366 -3.369 2.201", "H -0.742 -3.451 3.336", "H 3.638 0.083 -2.185", "H 2.795 2.632 -0.421", "H 1.931 3.595 -1.286", "H 0.143 3.370 -0.238", "H -0.369 3.842 -1.619", "H 3.239 -0.860 -1.019", "H 3.334 0.917 0.774"], "saddle 2": ["O 0.407 2.548 -1.671", "Si 1.616 1.767 -0.920", "F 2.108 2.585 0.387", "Si 1.595 -0.550 -0.706", "Si -0.499 -1.618 -0.674", "Si -1.322 -2.320 1.414", "Si 0.436 -3.114 2.746", "Si 1.974 -1.373 3.074", "Si 3.076 -1.133 1.025", "Si 0.897 0.645 3.598", "Si -0.651 1.250 1.929", "Si -2.236 -0.416 2.433", "F 2.866 2.071 -1.924", "F -3.360 0.849 -2.914", "O -1.599 0.101 -4.372", "O 0.165 2.090 -4.405", "O -2.098 2.324 -0.977", "H -2.606 0.516 -3.534", "H 2.258 -0.980 -1.980", "H -0.318 -2.811 -1.556", "H -1.492 -0.741 -1.350", "H -2.287 -3.433 1.156", "H -0.115 -3.574 4.054", "H 1.113 -4.290 2.125", "H 2.982 -1.784 4.100", "H 3.734 -2.414 0.636", "H 4.145 -0.096 1.091", "H 2.000 1.652 3.727", "H 0.373 0.491 4.996", "H -1.263 2.423 2.686", "H -2.595 -0.767 3.848", "H -3.550 -0.171 1.756", "H -0.563 2.464 -1.402", "H -0.890 0.810 -4.401", "H -1.172 -0.687 -4.000", "H 1.041 1.854 -4.748", "H 0.312 2.314 -3.458", "H -1.911 1.780 -0.183", "H -2.573 1.737 -1.604"], "intermediate 2": ["O 1.083 -0.568 -2.327", "Si 0.750 -2.129 -2.039", "F -0.506 -2.530 -2.984", "Si 0.367 -2.767 0.161", "Si -1.627 -1.764 0.923", "Si -1.381 -0.091 2.549", "Si 0.293 -0.747 4.054", "Si 2.353 -0.716 2.933", "Si 2.356 -2.488 1.397", "Si 2.669 1.314 1.795", "Si 1.068 1.531 0.082", "Si -0.771 1.916 1.497", "F 1.948 -3.003 -2.693", "F -0.357 3.156 -3.560", "O -2.853 0.357 -2.887", "O -2.622 2.946 -1.969", "O -0.490 0.827 -4.103", "H -0.380 2.143 -3.807", "H 0.113 -4.234 0.046", "H -2.460 -2.876 1.464", "H -2.346 -1.230 -0.269", "H -2.688 0.005 3.268", "H 0.328 0.204 5.202", "H 0.012 -2.102 4.611", "H 3.448 -1.001 3.910", "H 2.574 -3.776 2.115", "H 3.473 -2.340 0.420", "H 4.066 1.251 1.258", "H 2.714 2.383 2.845", "H 1.354 2.969 -0.315", "H -1.997 2.355 0.752", "H -0.614 2.941 2.579", "H -1.374 0.566 -3.724", "H 1.075 0.094 -1.529", "H -2.717 -0.257 -2.148", "H -1.793 3.149 -2.452", "H -2.366 2.922 -1.032", "H 0.159 0.333 -3.548", "H -2.860 1.256 -2.474"], "saddle 3": ["O 0.745 -0.740 -1.934", "Si 0.107 0.466 -2.785", "F 1.291 1.409 -3.372", "Si -1.508 1.758 -1.712", "Si -0.529 3.545 -0.533", "Si -0.122 3.145 1.741", "Si -2.103 2.296 2.665", "Si -2.471 0.144 1.811", "Si -2.933 0.336 -0.484", "Si -0.602 -1.202 2.274", "Si 1.266 -0.429 1.077", "Si 1.659 1.655 2.091", "F -0.525 -0.172 -4.137", "F 4.850 -1.411 -1.304", "O 2.844 -2.483 -2.150", "O 1.632 -4.193 -0.388", "O -0.672 -3.095 -1.394", "H 2.120 -1.814 -2.200", "H -2.307 2.350 -2.826", "H -1.484 4.685 -0.647", "H 0.718 3.945 -1.244", "H 0.173 4.477 2.353", "H -1.982 2.231 4.150", "H -3.250 3.197 2.353", "H -3.709 -0.420 2.431", "H -2.925 -1.002 -1.139", "H -4.309 0.890 -0.636", "H -0.487 -1.239 3.766", "H -0.966 -2.596 1.871", "H 2.385 -1.269 1.654", "H 1.879 1.622 3.572", "H 2.877 2.317 1.528", "H -0.254 -2.236 -1.626", "H 0.961 -0.558 -0.794", "H 2.503 -3.147 -1.496", "H 0.735 -3.855 -0.634", "H 1.774 -3.888 0.522", "H 4.006 -1.857 -1.644", "H -1.386 -2.862 -0.781"], "the products' complex": ["O -0.855 1.634 1.625", "Si -0.436 0.011 1.561", "F 0.260 0.204 -0.021", "Si -1.777 -1.653 0.621", "Si -0.401 -3.297 -0.329", "Si 0.866 -2.536 -2.153", "Si -0.577 -1.683 -3.789", "Si -1.769 0.120 -2.887", "Si -3.049 -0.642 -1.071", "Si -0.291 1.880 -2.385", "Si 1.974 1.293 -2.146", "Si 2.503 -0.935 -1.613", "F -1.079 -0.205 3.153", "F 1.072 -0.326 2.154", "O 0.510 3.037 3.657", "O 0.071 0.880 5.393", "O 2.824 1.969 2.478", "H 2.571 2.178 -1.106", "H -2.708 -2.310 1.584", "H 0.517 -3.849 0.709", "H -1.237 -4.436 -0.811", "H 1.573 -3.726 -2.720", "H -1.519 -2.743 -4.247", "H 0.207 -1.233 -4.975", "H -2.726 0.620 -3.921", "H -4.046 -1.613 -1.610", "H -3.825 0.499 -0.505", "H -0.388 2.852 -3.515", "H -0.752 2.623 -1.179", "H 2.664 1.630 -3.427", "H 2.893 -1.045 -0.183", "H 3.717 -1.299 -2.405", "H -0.663 2.118 0.807", "H 0.390 2.394 4.392", "H 2.072 2.425 2.921", "H -0.384 0.422 4.656", "H -0.046 2.657 2.942", "H 2.453 1.095 2.267", "H -0.608 0.991 6.076"]}, "run_times": ["search by a learned potential (OrbMol-v2) plus a model of solvation (39 atoms): 871 s on 32 vCPUs (Intel Xeon).", "convergence of saddles, with the descents to their ends, by B3LYP-D4 in C-PCM water, in PySCF, 11 runs (39 atoms): 1,061 to 3,115 s each on 32 vCPUs (AMD EPYC, Intel Xeon).", "relaxation of the lowest candidates by B3LYP-D4 in C-PCM water, in PySCF, 4 runs (39 atoms): 1,168 to 1,526 s each on 32 vCPUs (AMD EPYC).", "vibrations by B3LYP-D4 in C-PCM water, in PySCF, 16 runs (27 to 39 atoms): 934 to 2,257 s each on 32 vCPUs (AMD EPYC, Intel Xeon).", "search by a learned potential (OrbMol-v2) plus a model of solvation, 3 runs (12 to 29 atoms): 46 to 333 s each on 16 vCPUs (AMD EPYC, Intel Xeon).", "relaxation of the lowest candidates by B3LYP-D4 in C-PCM water, in PySCF, 2 runs (27 to 29 atoms): 264 to 748 s each on 16 vCPUs (AMD EPYC).", "relaxation of the lowest candidates by B3LYP-D4 in C-PCM water, in PySCF, 2 runs (2 to 12 atoms): 12 to 105 s each on 4 vCPUs (AMD EPYC).", "vibrations by B3LYP-D4 in C-PCM water, in PySCF, 2 runs (2 to 12 atoms): 7 to 189 s each on 4 vCPUs (AMD EPYC).", "search by a learned potential (OrbMol-v2) plus a model of solvation (2 atoms): 11 s on 4 vCPUs (AMD EPYC).", "def2-TZVPD single points in PySCF, in four functionals in SMD water, and in ωB97M-V also in C-PCM and a vacuum, 7 runs (39 atoms): 991 to 1,300 s each on 16 vCPUs (AMD EPYC, Intel Xeon).", "def2-TZVPD single points in PySCF, in four functionals in SMD water, and in ωB97M-V also in C-PCM and a vacuum, 2 runs (27 to 29 atoms): 542 to 900 s each on 8 vCPUs (AMD EPYC).", "def2-TZVPD single points in PySCF, in four functionals in SMD water, and in ωB97M-V also in C-PCM and a vacuum, 2 runs (2 to 12 atoms): 11 to 116 s each on 4 vCPUs (AMD EPYC, Intel Xeon)."]}